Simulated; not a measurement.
{"formula": "GaUI6", "space_group": "C2/m", "property": "magnetic ordering temperature, exchange couplings and magnons", "method": {"name": "r²SCAN+rVV10 fit to collinear orders' energies, with a classical Monte Carlo", "program": "The DFT code and UppASD 6.0.2", "known_error": "Our tests had too few crystals with such spins to give its error."}, "notes": ["These values belong to the calculated collinear order, which may well not be the real one, and another order would have others.", "The couplings are from the energies of collinear orders, with the relaxed crystal held. 14 runs were made, in cells of up to 32 atoms. The k-meshes have 16 to 32 points.", "The Curie–Weiss temperature is much rougher than an ordering temperature, and can have the wrong sign where couplings compete.", "With the same couplings, quantum spins S would have mean-field and Curie–Weiss temperatures (S + 1)/S times as large as these classical ones.", "The remaining notes are on the crystal's structure and ground state.", "A partly filled 5f shell has several states in r²SCAN, and a calculation can end in one that is up to 0.1 eV per atom above the lowest, with another gap and another ranking of the magnetic orders.", "The ground state's moments on uranium are the spins alone, without the orbital moments that spin–orbit coupling brings. The real moments on uranium, and their order, may be quite different, or they may vanish.", "r²SCAN puts the filled 5f levels of uranium too high and the empty ones too low, so the real gap may be much wider than r²SCAN's, as it was by 1.5 to 2 eV in our tests of three dioxides.", "r²SCAN+rVV10 can choose the wrong magnetic order, or give one to a crystal that really has none."], "caution": "Some of these results are doubtful; see the notes after them.", "structure": {"cell": {"a": 7.44, "b": 12.468, "c": 7.414, "beta": 107.44}, "sites": [["Ga", "2a", 0, 0, 0], ["U", "2d", 0, 0.5, 0.5], ["I", "4i", 0.2507, 0, 0.7417], ["I", "8j", 0.2449, 0.3381, 0.7513]], "relaxed_in": "r²SCAN+rVV10", "starting_structure": "a calculated one from the Alexandria database"}, "values": {"neel_temperature_K": null}, "ground_state": {"method": "r²SCAN+rVV10", "program": "dft", "energy_above_hull_meV_per_atom": 132, "magnetic_order": "antiferromagnetic"}, "notes_on_the_results": {"notes": ["Because of the f moments of U, none of the figures below is given as a value.", "They are fitted to E = −Σ J e·e over pairs of unit vectors, so a positive J favours parallel spins. There are 4 couplings, out to 8.8 Å, which take in those of longer bonds. Of the couplings, 1 is too small to tell from none, and taken as none. The fit misses the energies by 1.9 meV per spin, where those energies span 55 meV per spin. So large a misfit could hide weak couplings that matter, so the results are rough. The spins are U 1.4 μB, as their shares of the net moment when all are parallel. Spin–orbit coupling is left out, and the functional describes the f moments of U badly, so what follows may be far from the truth.", "The chief couplings in meV, each with the first atom's number of such neighbours and how their spins lie: U–U −8.4 (2 at 7.41 Å, parallel), −8.8 (2 at 7.44 Å, opposed), −17.7 (2 at 8.79 Å, opposed).", "All of one atom's couplings add up to: U +36.2 meV. In such a sum each counts as positive where it favours this order. In the model, parallel spins lie 53 meV per spin above this order, with the structure held.", "Cooled in UppASD, the model ends in a spiral or canted state, 1.7 meV per spin below this order. That gain is 8.4% of the cooled state's energy. In that state the U–U pairs at 7.41 Å that are parallel in this order have a mean cosine of −0.14, and the U–U pairs at 7.44 Å that are opposed in this order have a mean cosine of −0.26. The gain is under twice what the fit misses its own energies by, so it doesn't show which state is really lower.", "In a classical Monte Carlo (UppASD) the cooled state orders at 34 K, against 153 K in mean field. That state isn't the collinear order that was calculated. In one direction its order has next to no stiffness, since its layers or chains are hardly coupled or since couplings cancel, and a lone layer or chain of such spins never quite orders. So the Monte Carlo's figure is only an estimate: the temperature at which the order spreads across the finite sample that was simulated, or across one of its layers. Whether and where the real crystal orders would depend on its anisotropy and on quantum fluctuations, which are left out. The Curie–Weiss temperature is −271 K for these classical spins."]}, "run_times": {"this_property": ["r²SCAN+rVV10 single point, 14 runs (spin-polarised): from 14 s (16 atoms, 32 k-points) to 62 s (32 atoms, 16 k-points) on 16 vCPUs, summing to 6.5 min.", "UppASD, classical Heisenberg Monte Carlo temperature scan with the model's ground state (2 spins and 6 couplings per cell, supercells of some thousands of spins): 2.7 min on 16 vCPUs (AMD EPYC).", "Together these used 2.4 vCPU-hours."]}}